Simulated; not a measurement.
{"formula": "Ba2YFeO5", "space_group": "Cmc2_1", "property": "refractive index and optical absorption", "method": {"name": "r²SCAN+U by independent particles, moved to HSE06's gap, without excitons, local fields, phonons or spin–orbit coupling", "program": "dft", "known_error": "We have no test on magnets, and in our tests on 54 other crystals with direct gaps over 1.2 eV, it missed the refractive index measured below the gap by 3% on average."}, "notes": ["In a magnet one shift for all transitions is crude, and those within an ion's own shell, which colour many such crystals, are missing.", "The onsets share the error of HSE06's gap. In our tests on 44 magnetic insulators of 3d metals, HSE06 missed the measured gap, mostly an edge of absorption, by 0.7 eV on average, and was usually too wide.", "The remaining notes are on the crystal's structure and ground state.", "In our tests on oxides, the gap in r²SCAN with a U missed measured ones by 0.5 eV on average, and was about as often too wide as too narrow.", "r²SCAN+U can choose the wrong magnetic order, or give one to a crystal that really has none."], "caution": "The crystal's structure or ground state is in some doubt; see the notes after the results.", "values": {"refractive_index_at_long_wavelengths": 1.94, "electronic_permittivity": 3.77, "refractive_index_at_589_nm": 1.99, "refractive_index_at_589_nm_by_polarisation": {"along a": 2.01, "along b": 1.99, "along c": 1.96}, "birefringence_at_long_wavelengths": 0.049, "birefringence_at_589_nm": 0.055, "abbe_number": 29, "onset_of_direct_absorption_at_1_per_μm_eV": 4.29, "onset_above_band_gap_eV": 0.08, "onset_of_direct_absorption_at_10_per_μm_eV": 4.68, "direct_absorption_at_589_nm_per_μm": 0, "efficiency_of_an_ideal_solar_cell_0.5_μm_thick_by_direct_absorption_percent": 0.0}, "structure": {"cell": {"a": 3.527, "b": 14.986, "c": 11.297}, "sites": [["Ba", "4a", 0, 0.1068, 0], ["Ba", "4a", 0, 0.1372, 0.3504], ["Y", "4a", 0, 0.2043, 0.6448], ["Fe", "4a", 0, 0.4525, 0.2395], ["O", "4a", 0, 0.0407, 0.6681], ["O", "4a", 0, 0.2895, 0.0196], ["O", "4a", 0, 0.327, 0.277], ["O", "4a", 0, 0.3463, 0.6701], ["O", "4a", 0, 0.4956, 0.8864]], "relaxed_in": "r²SCAN+U (U = 2.5 eV on Fe)", "starting_structure": "a calculated one from the Alexandria database"}, "ground_state": {"method": "r²SCAN+U", "program": "dft", "energy_above_hull_meV_per_atom": 74, "magnetic_order": "antiferromagnetic"}, "notes_on_the_results": {"notes": ["Every transition is moved up by 1.10 eV, which makes the least direct gap 4.28 eV, as in HSE06. The band gap in HSE06 is 4.21 eV, and without phonons nothing is absorbed between the two.", "The transition across r²SCAN+U's least direct gap is weak: its Kane energy 2|p|²/m is 0.02 eV, as a mean over polarisations (0.05 along a, 0.00 along b and 0.00 along c). The first transition at that point whose mean Kane energy is 1 eV or more lies 2.84 eV higher.", "The polarisations' onsets lie close together: their spread, from where one reaches 1 per μm to where all do, is 0.06 eV.", "Up to 11 eV, the mean ε₂, smoothed by 0.1 eV, has peaks of 1.9 at 5.2 eV and 4.9 at 9.4 eV.", "The remaining notes are on the crystal's structure and ground state.", "The crystal lies 74 meV per atom above another structure of this formula, one from the Materials Project in space group P2_1/c."]}, "run_times": {"this_property": ["HSE06 single point with band energies (36 atoms, 8 k-points, bands at 6 k-points, spin-polarised): 2.8 min on 16 vCPUs (AMD EPYC).", "r²SCAN+U single point with independent-particle optics (36 atoms, 72 k-points, 36-point k-mesh for the optics, 355 bands, k·p interpolation between the k-points, spin-polarised): 4.4 min on 16 vCPUs (AMD EPYC).", "r²SCAN+U single point with independent-particle optics (36 atoms, 72 k-points, 1 k-point for the optics, 140 empty bands, spin-polarised): 3.9 min on 16 vCPUs (AMD EPYC).", "Together these used 3.0 vCPU-hours."]}}